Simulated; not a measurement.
{"formula": "CsRb2NpBr6", "space_group": "P2_1/c", "property": "Bader charges", "method": {"name": "r²SCAN+U (U = 1 eV on Np), with Bader's analysis of the density", "program": "our DFT code", "known_error": "In our tests on over 100 crystals, our DFT code's and VASP's mean charges of an element differed by 0.01 e in the median, and by about 0.3 e at most, in perchlorates, where our DFT code's match a calculation with all the electrons."}, "notes": ["A Bader charge is not an oxidation state: in a salt it's usually smaller, and in an alloy it also counts how the atoms share the space.", "Our own script averages the atoms' charges, and gives any maximum of the density on a bond between two like atoms of a non-metal or metalloid to those atoms.", "The values leave out spin–orbit coupling.", "The remaining notes are on the crystal's structure and ground state.", "The ground state's moments on neptunium are the spins alone, without the orbital moments that spin–orbit coupling brings. The real moments on neptunium, and their order, may be quite different, or they may vanish.", "r²SCAN+U can choose the wrong magnetic order, or give one to a crystal that really has none."], "caution": "The crystal's structure or ground state is in some doubt; see the notes after the results.", "values": {"mean_charges_e": {"Cs": 0.86, "Rb": 0.87, "Np": 2.0, "Br": -0.77}, "mean_basin_volumes_Å3": {"Cs": 40.0, "Rb": 30.7, "Np": 22.2, "Br": 46.1}}, "structure": {"cell": {"a": 8.17, "b": 9.014, "c": 14.645, "beta": 127.72}, "sites": [["Cs", "2a", 0, 0, 0], ["Rb", "4e", 0.2682, 0.0782, 0.736], ["Np", "2d", 0.5, 0, 0.5], ["Br", "4e", 0.1247, 0.0837, 0.2751], ["Br", "4e", 0.2649, 0.6678, 0.0531], ["Br", "4e", 0.4432, 0.2336, 0.0928]], "relaxed_in": "r²SCAN+U (U = 1 eV on Np)", "starting_structure": "a calculated one from the Alexandria database"}, "ground_state": {"method": "r²SCAN+U", "program": "our DFT code", "energy_above_hull_meV_per_atom": 28, "magnetic_order": "ferromagnetic", "kind_of_order_is_decided_in_this_method": false}, "notes_on_the_results": {"notes": ["The basins leave out 6% of the cell, where the density is under 0.001 electrons per bohr³.", "The remaining notes are on the crystal's structure and ground state.", "The magnetic order is undecided, since the lowest states are too close to rank with confidence. The spins lie 8.2 Å or more apart and hardly couple, so they would be paramagnetic at all but the lowest temperatures."]}, "run_times": {"this_property": ["Our DFT code, r²SCAN+U single point with Bader charges (20 atoms, 54 k-points, spin-polarised): 90 s on 16 vCPUs (Intel Xeon)."]}}